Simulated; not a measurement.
{"formula": "Hg7P6Br4", "space_group": "P2_1/c", "property": "relaxed structure and formation energy", "method": {"name": "r²SCAN", "program": "our DFT code", "known_error": "On compounds other than oxides and halides in our tests, it missed measured formation enthalpies by 0.06 eV per atom and volumes by 1.6% on average. Its competing phases and elements may have used any of our builds. Put on one zero, their energies agreed within 0.13 meV per atom in nine of ten, but about one magnetic run in fifty ended in another state."}, "notes": ["The values with spin–orbit coupling rest on a further run, with no atom moved. All the others leave it out. In our tests on six compounds, our DFT code and VASP differed by 0.01 eV per atom on average in the coupling's effect on the formation energy.", "The hull is built from a list of measured and predicted phases of these elements, in the same method. Most of those were relaxed by a learned potential and then loosely by DFT, which in a few left the potential's cell as it was.", "A label such as Hg1 counts that element's sites, in the structure's order.", "Our list of phases has no other structure of this formula, so none was compared.", "The gap in r²SCAN is typically 20 to 30% too narrow, by our tests."], "structure": {"cell": {"a": 8.384, "b": 8.199, "c": 14.389, "beta": 117.02}, "sites": [["Hg", "2a", 0, 0, 0], ["Hg", "4e", 0.0237, 0.1109, 0.2931], ["Hg", "4e", 0.2969, 0.6422, 0.0088], ["Hg", "4e", 0.4963, 0.5579, 0.3265], ["P", "4e", 0.258, 0.739, 0.7593], ["P", "4e", 0.2669, 0.6442, 0.6198], ["P", "4e", 0.314, 0.5211, 0.8577], ["Br", "4e", 0.1908, 0.1333, 0.6157], ["Br", "4e", 0.2715, 0.0975, 0.9176]], "relaxed_in": "r²SCAN", "before_relaxation": {"source": "a calculated one from the Materials Cloud three-dimensional crystals database, as copied in the data set Massive Atomic Diversity", "space_group": "P2_1/c", "cell": {"a": 8.273, "b": 8.085, "c": 14.142, "beta": 116.8}, "sites": [["Hg", "2a", 0, 0, 0], ["Hg", "4e", 0.0264, 0.1184, 0.2881], ["Hg", "4e", 0.2988, 0.6222, 0.014], ["Hg", "4e", 0.4959, 0.5525, 0.3294], ["P", "4e", 0.2605, 0.7391, 0.7634], ["P", "4e", 0.2659, 0.6505, 0.6189], ["P", "4e", 0.3204, 0.5124, 0.8583], ["Br", "4e", 0.1876, 0.1342, 0.6196], ["Br", "4e", 0.275, 0.1034, 0.9217]]}}, "values": {"formation_energy_eV_per_atom": -0.296, "energy_above_hull_meV_per_atom": 0, "cohesive_energy_eV_per_atom": 1.99, "band_gap_eV": 1.88, "gap_is_direct": true, "least_direct_gap_eV": 1.88, "density_g_per_cm3": 7.2, "volume_Å3_per_atom": 25.92, "magnetic_order": "none", "formation_energy_with_spin_orbit_eV_per_atom": -0.307, "band_gap_with_spin_orbit_eV": 1.93, "least_direct_gap_with_spin_orbit_eV": 1.93, "dimensions_of_bonding": 3, "is_polar": false, "nearest_neighbours_Å": {"P–P": 2.19, "Hg–P": 2.42, "Hg–Br": 3.02}, "neighbours": {"Hg1 and Hg4": "2 P at 2.42 to 2.44 Å (176 to 180° apart) and 4 Br at 3.02 to 3.46 Å", "Hg2": "2 P at 2.43 and 2.46 Å (175° apart) and 3 Br (1 at 3.14, 1 at 3.33 and 1 at 3.38 Å) [1 more Br at 4.02 Å]", "Hg3": "4 P (2 at 2.45 to 2.46 and 2 at 3.23 to 3.54 Å, the nearest two 158° apart), 2 Br at 3.08 and 3.64 Å and 1 Hg at 3.57 Å [1 more P at 3.89 Å]", "P1": "2 P at 2.19 Å (103° apart) and 2 Hg at 2.44 and 2.46 Å", "P2": "1 P at 2.19 Å and 3 Hg (1 at 2.42, 1 at 2.43 and 1 at 2.46 Å)", "P3": "1 P at 2.19 Å and 3 Hg (1 at 2.43, 1 at 2.45 and 1 at 3.23 Å)", "Br1": "6 Hg at 3.08 to 3.64 Å", "Br2": "5 Hg at 3.02 to 3.38 Å"}, "lowest_mixture_of_other_formulas": [{"formula": "Hg2P3Br", "space_group": "Pbcn", "share_of_atoms": 0.529, "formation_energy_eV_per_atom": -0.226, "structure_is_from": "the Materials Project"}, {"formula": "Hg2PBr", "space_group": "Pmma", "share_of_atoms": 0.353, "formation_energy_eV_per_atom": -0.289, "structure_is_from": "Alexandria"}, {"formula": "HgBr", "space_group": "I4/mmm", "share_of_atoms": 0.118, "formation_energy_eV_per_atom": -0.517, "structure_is_from": "the Materials Project"}], "energy_above_that_mixture_meV_per_atom": -13}, "notes_on_the_results": {"notes": ["DFT reaches this structure both by itself and after a learned potential has taken the relaxation's first steps. No distortion of lower symmetry was looked for, except any that an order of spins or orbitals brings, so the crystal may be unstable against one.", "Through its 2 to 4 P and 2 to 4 Br, each Hg shares faces with 0 to 2 Hg, edges with 1 to 4 Hg, and corners with 10 to 14 Hg (Hg–Br/P–Hg 80 to 147°).", "The formation energy is relative to solid Hg, black P (measured enthalpies usually start from red P or else from white P, which lies higher) and solid Br₂.", "No moments survive from a start with parallel spins.", "The band gap is direct, at Γ."]}, "run_times": {"relaxation_and_ground_state": ["The learned potential PET-MAD, first guess at the structure, which DFT may not use (34 atoms): 17 s on 4 vCPUs (AMD EPYC).", "Our DFT code, r²SCAN single point, 2 runs (34 atoms, 12 k-points, spin-polarised): 14 to 18 s each on 16 vCPUs (AMD EPYC).", "Our DFT code, r²SCAN single point (34 atoms, 8 k-points): 17 s on 4 vCPUs (AMD EPYC).", "Our DFT code, r²SCAN relaxation, 4 runs (34 atoms): from 16 s (8 k-points, 7 steps) to 29 s (12 k-points, 9 steps) on 16 vCPUs (AMD EPYC), summing to 83 s.", "Our DFT code, r²SCAN single point with band energies, 2 runs (34 atoms, 12 k-points): 12 s (bands at 5 k-points) and 25 s (bands at 43 k-points) on 16 vCPUs (AMD EPYC).", "Our DFT code, r²SCAN+SOC single point with band energies (34 atoms, 8 k-points, bands at 13 k-points): 38 s on 16 vCPUs (AMD EPYC).", "Together these used 53 vCPU-minutes."]}}